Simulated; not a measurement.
{"material": "amorphous SiO₂/largely crystalline HfO₂ with an oxide layer of 75% Sm and 25% Zr", "family": "dipole layers between amorphous silica and largely crystalline hafnia", "design": {"dopant": "Zr", "codopant": "Sm", "share": 75}, "added_cations_1e14_per_cm2": {"Sm": 5.44, "Zr": 1.81}, "method": "Learned potentials made this structure. NEP89 quenched the two films, and PET-MAD relaxed them, and then, with every mass set to 25 u, melted the middle of the stack at 5000 K, held it at 3200 K for 4.5 ps, cooled it to 1400 K in 9 ps and then to 100 K, and relaxed it. r²SCAN in our DFT code at 500 eV (PAW, Γ point, dipole correction) then relaxed it for up to 12 steps, towards 0.12 eV/Å. Atoms tagged 0 stayed where the potentials put them, and those tagged 2 moved as one body. The undoped stacks' and crystalline oxides' values were calculated beforehand in our DFT code, with the same PAW files. A threshold shift is the vacuum step of a blank, which is the same stack with a layer of HfO₂, less this stack's. The learned potential is poor for open 4f shells, so it melted Y in place of Sm, and only the DFT relaxation tells the two apart. There Sm is trivalent, with its 4f electrons held in the core, so their levels are left out of the gap.", "check_against_measurements": "This method missed its check: for six elements, differences between mean shifts were 0.32 V off, where 0.25 was allowed and predicting no change gives 0.44. That supports a large change's direction, and not its size. The other quantities are unchecked. No measured shift was compared for Sm. No measured shift was compared for Zr.", "limits": "There is no silicon channel, gate metal or fixed charge, and the layer was put at the interface by hand. The potentials have no explicit long-range electrostatics. PET-MAD's energies favour large dipoles more than r²SCAN's do, so it probably exaggerates differences between layers. The slab's free faces can set its gap. The melt's height is fixed by an assumed volume for each oxide, which the added thickness mostly repeats.", "note": "This is one small glass. Its step scatters from glass to glass by 0.6 to 1.2 V, depending on the layer, so only the mean of many is a prediction. A state's shares are as our DFT code divides it among the atoms, and another division would give other shares.", "caution": "Some of these results are doubtful; see the notes after them.", "zero_of_the_shifts": "The blank only adds HfO₂ to HfO₂, which should shift nothing, yet its vacuum step lies 0.26 ± 0.05 V from that of the stack with no layer, for an unknown cause. So the zero of these shifts is unsure by about that much, and those from the blank were mostly more negative than the measured ones.", "threshold_shift_of_all_cells_V": {"mean": -0.406, "standard_error": 0.067, "cells": 128, "mean_from_the_stack_with_no_layer": -0.142}, "r2SCAN": {"vacuum_step_hafnia_less_silica_eV": -1.528, "slab_gap_eV": 4.352, "highest_filled_state_shares": {"O": 0.94, "Si": 0.01, "Hf": 0.02, "Sm": 0.02, "Zr": 0.0}, "lowest_empty_state_shares": {"O": 0.42, "Si": 0.0, "Hf": 0.29, "Sm": 0.07, "Zr": 0.22}, "threshold_shift_V": 0.1, "largest_force_left_eV_per_angstrom": 0.056, "dopants": {"Sm": {"effective_coordination_number": 6.11, "oxygen_bond_angstrom": 2.35, "share_of_its_oxygens_on_Si": 0.41, "share_of_its_oxygens_on_Hf": 0.59}, "Zr": {"effective_coordination_number": 5.26, "oxygen_bond_angstrom": 2.076, "share_of_its_oxygens_on_Si": 0.17, "share_of_its_oxygens_on_Hf": 0.92}}, "Si_O_Si_bridges": 42, "oxygens_on_one_Si": 12, "O_O_bonds": 0}, "structure_from_the_learned_potentials": {"cell_angstrom": [10.5, 10.5, 29.0], "elements": "O Si Si Si O O O Si O O O Si Si O Si O Si Si Si O Si O O Si O O O Si Si O O O O O Si O O Si O O Si O O O O Si O O Si O O O O Si O Si O O O Si Si O O Si O O O O O O O O O O O O O O O Hf O O O Hf O O O Hf O O Hf O Hf O O O O Hf O O O Hf O O Hf O O Hf Hf Hf O O O Hf O Hf O O O O O Hf Hf Hf Hf O O O Hf Hf O O Hf O O O Hf Hf Hf O Hf O O O Sm O Sm Sm O O O Zr Sm Sm O O O O O O Sm O Zr O O", "tags": "001111000001101110010001101001100011101001111100110101001111100011011110122121111112121212212111211222211221211221212212121221111222122211212221111111111111111111111", "positions_angstrom": [[3.377, 3.662, 5.73], [4.443, 4.417, 6.714], [6.812, 6.161, 8.89], [3.894, 10.14, 12.146], [6.495, 2.413, 13.894], [10.058, 6.146, 11.44], [4.053, 10.207, 8.178], [3.452, 9.07, 7.176], [10.32, 10.194, 5.543], [0.429, 7.787, 6.827], [9.6, 4.135, 7.041], [2.803, 7.831, 13.55], [5.019, 0.399, 9.313], [0.727, 4.237, 5.086], [4.958, 1.951, 14.125], [2.321, 10.31, 11.783], [0.576, 7.46, 11.303], [1.226, 7.245, 8.175], [0.24, 4.218, 8.16], [2.18, 4.697, 12.752], [5.361, 7.169, 6.658], [0.87, 9.965, 7.998], [9.397, 2.346, 5.053], [8.415, 6.164, 11.227], [10.168, 3.769, 9.582], [4.699, 8.564, 6.272], [8.024, 2.22, 9.742], [9.644, 3.925, 5.454], [10.428, 0.563, 8.673], [4.0, 8.717, 12.903], [9.081, 10.365, 9.22], [4.219, 6.012, 6.591], [7.773, 5.666, 7.686], [6.551, 6.678, 5.666], [1.16, 0.932, 11.622], [5.993, 4.881, 9.543], [8.089, 4.591, 11.027], [0.819, 9.331, 6.498], [4.518, 0.69, 13.221], [2.749, 7.837, 8.013], [1.814, 3.294, 5.933], [7.829, 6.882, 9.912], [0.668, 1.067, 10.056], [3.519, 6.843, 14.621], [3.969, 3.16, 13.572], [3.051, 3.488, 12.21], [6.019, 4.172, 6.321], [0.948, 5.666, 8.271], [7.808, 0.571, 9.934], [6.564, 0.07, 9.014], [9.992, 1.498, 7.42], [10.178, 8.605, 12.0], [1.41, 1.772, 5.522], [4.87, 3.66, 9.599], [2.364, 9.515, 6.047], [7.235, 5.285, 6.176], [6.661, 6.402, 14.942], [4.023, 3.844, 10.973], [0.838, 7.714, 9.723], [8.927, 3.295, 10.53], [7.909, 6.614, 13.944], [4.112, 3.984, 8.238], [5.928, 7.349, 8.186], [10.37, 1.303, 5.839], [7.601, 6.944, 12.396], [0.127, 0.541, 12.844], [1.483, 3.366, 7.531], [7.657, 0.308, 11.496], [4.655, 10.242, 10.746], [9.498, 2.716, 11.921], [5.041, 2.036, 9.491], [8.346, 4.826, 5.06], [1.273, 0.509, 16.245], [3.371, 5.413, 22.13], [10.37, 0.162, 22.127], [6.687, 9.453, 16.636], [6.87, 7.94, 21.94], [5.39, 9.43, 19.223], [3.585, 3.996, 18.582], [4.956, 3.097, 17.424], [6.778, 6.857, 18.124], [8.673, 1.386, 20.266], [10.421, 8.432, 16.445], [10.371, 3.939, 23.516], [1.541, 3.891, 20.056], [8.619, 2.645, 23.887], [8.708, 3.869, 19.773], [1.62, 1.275, 22.409], [1.632, 6.782, 20.257], [5.12, 7.897, 23.895], [3.371, 3.937, 23.512], [8.965, 10.252, 14.793], [5.122, 1.274, 22.41], [9.102, 2.733, 14.895], [0.664, 5.874, 14.494], [8.711, 5.136, 16.684], [3.369, 2.686, 21.926], [10.398, 2.623, 19.786], [5.129, 1.9, 20.337], [1.624, 5.085, 23.946], [3.37, 0.159, 22.124], [8.62, 6.531, 22.427], [1.62, 2.645, 23.88], [3.734, 1.436, 18.138], [3.148, 2.437, 19.838], [8.621, 10.342, 23.943], [10.371, 5.415, 22.134], [8.184, 5.42, 18.604], [10.37, 9.194, 23.522], [10.338, 9.159, 13.868], [5.212, 6.95, 20.361], [5.121, 2.644, 23.882], [10.363, 2.69, 21.928], [8.662, 9.68, 16.842], [5.121, 5.084, 23.945], [10.334, 7.891, 19.672], [10.362, 7.941, 21.941], [8.618, 7.898, 23.902], [1.905, 7.332, 12.258], [6.869, 2.688, 21.927], [6.408, 1.608, 17.985], [8.62, 1.278, 22.412], [7.051, 2.473, 19.755], [5.123, 6.526, 22.423], [6.872, 3.937, 23.515], [8.559, 5.112, 13.842], [1.557, 5.477, 16.789], [0.312, 3.071, 17.898], [6.78, 8.026, 19.771], [3.371, 9.193, 23.519], [6.873, 5.413, 22.132], [1.622, 10.34, 23.94], [0.042, 2.095, 16.226], [5.12, 10.34, 23.941], [1.618, 7.898, 23.894], [8.622, 5.086, 23.947], [1.802, 9.28, 16.738], [2.003, 5.395, 18.713], [6.871, 9.192, 23.521], [1.517, 1.317, 20.258], [1.621, 6.527, 22.424], [6.872, 0.16, 22.127], [3.368, 7.938, 21.938], [10.262, 6.293, 18.448], [5.075, 6.962, 16.468], [3.489, 6.685, 18.158], [3.449, 8.185, 19.692], [7.321, 4.087, 15.23], [1.376, 8.934, 18.718], [8.746, 8.897, 18.828], [4.92, 4.58, 16.076], [5.195, 0.001, 17.488], [8.376, 1.274, 13.246], [0.037, 4.081, 13.376], [6.536, 4.059, 18.437], [9.171, 0.933, 17.299], [8.494, 6.749, 20.271], [9.046, 7.59, 14.558], [1.953, 2.33, 11.92], [4.807, 1.738, 15.743], [2.707, 4.779, 14.969], [1.246, 3.155, 14.995], [10.304, 6.335, 16.142], [1.766, 8.763, 14.503], [3.813, 9.079, 16.848]]}, "structure_after_r2SCAN": {"cell_angstrom": [10.5, 10.5, 29.0], "elements": "O Si Si Si O O O Si O O O Si Si O Si O Si Si Si O Si O O Si O O O Si Si O O O O O Si O O Si O O Si O O O O Si O O Si O O O O Si O Si O O O Si Si O O Si O O O O O O O O O O O O O O O Hf O O O Hf O O O Hf O O Hf O Hf O O O O Hf O O O Hf O O Hf O O Hf Hf Hf O O O Hf O Hf O O O O O Hf Hf Hf Hf O O O Hf Hf O O Hf O O O Hf Hf Hf O Hf O O O Sm O Sm Sm O O O Zr Sm Sm O O O O O O Sm O Zr O O", "tags": "001111000001101110010001101001100011101001111100110101001111100011011110122121111112121212212111211222211221211221212212121221111222122211212221111111111111111111111", "positions_angstrom": [[3.377, 3.662, 5.73], [4.443, 4.417, 6.714], [6.823, 6.177, 8.878], [3.997, 10.248, 12.07], [6.449, 2.615, 13.744], [10.08, 6.21, 11.415], [4.053, 10.207, 8.178], [3.452, 9.07, 7.176], [10.32, 10.194, 5.543], [0.429, 7.787, 6.827], [9.6, 4.135, 7.041], [2.824, 7.998, 13.468], [5.064, 0.421, 9.24], [0.727, 4.237, 5.086], [4.966, 2.067, 14.048], [2.453, 10.563, 11.717], [0.564, 7.551, 11.268], [1.226, 7.245, 8.175], [0.24, 4.218, 8.16], [2.271, 4.885, 12.652], [5.361, 7.169, 6.658], [0.87, 9.965, 7.998], [9.397, 2.346, 5.053], [8.437, 6.222, 11.179], [10.169, 3.798, 9.581], [4.699, 8.564, 6.272], [7.994, 2.264, 9.647], [9.644, 3.925, 5.454], [10.428, 0.563, 8.673], [4.046, 8.808, 12.783], [9.089, 10.373, 9.22], [4.219, 6.012, 6.591], [7.773, 5.666, 7.686], [6.551, 6.678, 5.666], [1.184, 1.06, 11.575], [6.019, 4.892, 9.536], [8.116, 4.64, 11.018], [0.819, 9.331, 6.498], [4.651, 0.739, 13.187], [2.749, 7.837, 8.013], [1.814, 3.294, 5.933], [7.875, 6.912, 9.847], [0.687, 1.115, 10.017], [3.536, 7.062, 14.571], [3.883, 3.176, 13.511], [3.035, 3.595, 12.144], [6.019, 4.172, 6.321], [0.948, 5.666, 8.271], [7.783, 0.606, 9.825], [6.588, 0.118, 8.835], [9.992, 1.498, 7.42], [10.145, 8.682, 11.946], [1.41, 1.772, 5.522], [4.908, 3.667, 9.572], [2.364, 9.515, 6.047], [7.235, 5.285, 6.176], [6.642, 6.581, 14.816], [4.058, 3.841, 10.937], [0.822, 7.759, 9.693], [8.893, 3.32, 10.463], [7.907, 6.771, 13.852], [4.112, 3.984, 8.238], [5.928, 7.349, 8.186], [10.37, 1.303, 5.839], [7.61, 7.058, 12.295], [0.183, 0.6, 12.782], [1.483, 3.366, 7.531], [7.545, 0.313, 11.362], [4.777, 10.262, 10.685], [9.469, 2.693, 11.817], [5.082, 2.05, 9.455], [8.346, 4.826, 5.06], [1.299, 0.729, 16.087], [3.399, 5.781, 22.036], [10.398, 0.53, 22.033], [6.654, 9.664, 16.454], [6.898, 8.309, 21.846], [5.516, 9.78, 19.077], [3.634, 4.359, 18.537], [4.991, 3.421, 17.414], [6.862, 7.166, 18.039], [8.699, 1.703, 20.169], [10.466, 8.632, 16.263], [10.399, 4.307, 23.422], [1.533, 4.214, 19.914], [8.647, 3.014, 23.793], [8.751, 4.185, 19.693], [1.648, 1.644, 22.315], [1.641, 7.135, 20.172], [5.148, 8.266, 23.801], [3.399, 4.306, 23.418], [8.996, 10.354, 14.701], [5.15, 1.643, 22.316], [9.081, 2.86, 14.79], [0.712, 6.122, 14.386], [8.758, 5.358, 16.628], [3.397, 3.055, 21.832], [10.415, 2.919, 19.688], [5.159, 2.256, 20.233], [1.652, 5.454, 23.852], [3.398, 0.528, 22.03], [8.649, 6.899, 22.333], [1.648, 3.013, 23.786], [3.772, 1.776, 18.063], [3.164, 2.778, 19.748], [8.649, 10.71, 23.849], [10.399, 5.783, 22.04], [8.246, 5.731, 18.527], [10.398, 9.563, 23.428], [10.377, 9.267, 13.802], [5.244, 7.305, 20.255], [5.149, 3.012, 23.788], [10.391, 3.059, 21.834], [8.654, 9.828, 16.707], [5.149, 5.453, 23.851], [10.353, 8.206, 19.584], [10.39, 8.31, 21.847], [8.646, 8.267, 23.808], [1.907, 7.488, 12.2], [6.897, 3.057, 21.833], [6.464, 1.937, 17.882], [8.648, 1.647, 22.318], [7.09, 2.802, 19.667], [5.151, 6.895, 22.329], [6.9, 4.306, 23.421], [8.58, 5.286, 13.786], [1.544, 5.669, 16.739], [0.251, 3.229, 17.784], [6.83, 8.351, 19.68], [3.399, 9.562, 23.425], [6.901, 5.782, 22.038], [1.65, 10.709, 23.846], [0.011, 2.268, 16.105], [5.148, 10.709, 23.847], [1.646, 8.267, 23.8], [8.65, 5.455, 23.853], [1.816, 9.52, 16.6], [2.032, 5.747, 18.64], [6.899, 9.561, 23.427], [1.554, 1.643, 20.173], [1.649, 6.896, 22.33], [6.9, 0.529, 22.033], [3.396, 8.307, 21.844], [10.282, 6.616, 18.354], [5.144, 7.365, 16.372], [3.47, 7.044, 18.043], [3.473, 8.652, 19.569], [7.291, 4.233, 15.212], [1.323, 9.258, 18.571], [8.757, 9.174, 18.716], [4.951, 4.774, 15.99], [5.257, 0.345, 17.321], [8.269, 1.322, 13.149], [0.052, 4.226, 13.193], [6.574, 4.387, 18.37], [9.121, 1.08, 17.13], [8.536, 7.075, 20.198], [9.013, 7.752, 14.493], [1.817, 2.549, 11.861], [4.876, 1.91, 15.676], [2.777, 4.938, 14.927], [1.208, 3.344, 14.91], [10.332, 6.53, 16.029], [1.84, 8.985, 14.396], [3.82, 9.435, 16.819]]}, "notes_on_the_results": {"known_limit": "Where our DFT code holds a lanthanide's 4f shell in the core, it uses pslibrary's PAW files with an added f projector. That projector was set by agreement with VASP, so a repeat in VASP isn't wholly independent. "}, "run_times": ["melt and quench of 2 cells with the learned potential PET-MAD, 64 runs (165 atoms): 2,221 to 6,675 s each on 4 vCPUs (AMD EPYC, Intel Xeon).", "r²SCAN relaxation in our DFT code, 128 runs (165 atoms): 161 to 1,222 s each on 16 vCPUs (AMD EPYC, Intel Xeon).", "HSE06 single point in our DFT code, 4 runs (165 atoms): 526 to 1,057 s each on 16 vCPUs (AMD EPYC, Intel Xeon)."]}